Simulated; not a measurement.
{"formula": "Nb6Mn5Ru", "space_group": "Immm", "property": "Mössbauer parameters", "of": {"nucleus": "99Ru"}, "method": {"name": "r²SCAN", "program": "dft", "known_error": "In our tests its isomer shifts missed 11 measured ones by 0.06 mm/s on average, of a range of 1.9."}, "notes": ["The parameters are for atoms at rest. Velocities are for the γ ray of 89.4 keV. The coupling is eQVzz, for the excited level's tabulated quadrupole moment Q of +231 mb (Stone, IAEA, INDC(NDS)-0833, 2021).", "The isomer shift is against Ru metal, from the density at the nucleus by a straight line that is fitted to the measured shifts of 11 sites. Four of those are complex ions, which we calculated in salts of our own choice. We haven't compared this nucleus's calculated couplings with measured ones.", "Where the asymmetry is near 1, the signs and Vzz's axis say little."], "caution": "Some of these results are doubtful; see the notes after them.", "values": {"sites": {"Ru": {"isomer_shift_mm_per_s": 0.19, "quadrupole_coupling_mm_per_s": 0.07, "Vzz_1e21_V_per_m2": 0.95, "asymmetry": 0.86, "Vzz_axis": "along b"}}}, "structure": {"cell": {"a": 4.345, "b": 6.145, "c": 13.02}, "sites": [["Nb", "4g", 0, 0.2438, 0], ["Nb", "8l", 0, 0.2529, 0.3306], ["Mn", "2b", 0, 0.5, 0.5], ["Mn", "4i", 0, 0, 0.1665], ["Mn", "4j", 0.5, 0, 0.3334], ["Ru", "2c", 0.5, 0.5, 0]], "relaxed_in": "r²SCAN", "starting_structure": "a calculated one from the Alexandria database"}, "ground_state": {"method": "r²SCAN", "program": "dft", "energy_above_hull_meV_per_atom": 87, "magnetic_order": "none"}, "notes_on_the_results": {"notes": ["At Ru, a coarser mesh of k-points changes the quadrupole coupling by 0.01 mm/s.", "By Löwdin's projections, Ru's d orbitals hold 7.30 electrons, and dxy + dx²−y² − (dxz + dyz)/2 − dz² is +0.01, with z along the axis of Vzz. These counts move charge from anions to cations, so they compare only between sites with like neighbours, and to about 0.03 electron. A positive imbalance makes Vzz more positive, but uneven p orbitals, which aren't counted, often outweigh it."]}, "run_times": {"this_property": ["r²SCAN single point with electric field gradients, 2 runs (12 atoms): 13 s (540 k-points) and 22 s (1,125 k-points) on 16 vCPUs (AMD EPYC).", "r²SCAN single point (12 atoms, 540 k-points): 16 s on 16 vCPUs (AMD EPYC).", "Together these used 14 vCPU-minutes."]}}